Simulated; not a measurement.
{"formula": "Ca4YIn5", "space_group": "P4/mmm", "property": "surface energy and work function", "of": {"face": "(1 0 0)", "terminations": ["In (out of 5 In), with Ca4Y at 1.91 Å beneath it as cut", "4 In (out of 5 In), with Ca4Y at 1.91 Å beneath it as cut"]}, "method": {"name": "r²SCAN on a slab", "program": "dft", "known_error": "In our r²SCAN tests, work functions were 0.2 eV too low on average and up to 0.7 (37 faces of 16 crystals), and five elements' mean surface energies within 21% of measurement; compounds' are untested."}, "notes": ["The surface stress is rough: in our test on one face of a metal, it went from 0.8 to 1.9 N/m with the mesh and the thickness.", "The cut shares one plane's atoms unevenly between the two sides, and a face that ends in a whole plane can have very different values.", "The slab's two sides differ, so its energy and stress are their means, and any pair of numbers is in the order of the terminations.", "The slab is bare and stoichiometric. A learned potential (PET-OMat) chose its cut and starting positions, from which r²SCAN relaxed it, with its middle held. A reconstruction may have been missed, and no other thickness was tried."], "values": {"mean_surface_energy_J_per_m2": 0.97, "work_function_eV": [3.34, 4.04], "mean_tensile_surface_stress_averaged_over_directions_N_per_m": 0.5, "outer_atoms_move_out_from_slab_middle_A": [{"In": -0.2}, {"In": {"least": -0.27, "greatest": 0.05}}]}, "structure": {"cell": {"a": 3.817, "c": 19.151}, "sites": [["Ca", "2g", 0, 0, 0.1976], ["Ca", "2g", 0, 0, 0.3988], ["Y", "1a", 0, 0, 0], ["In", "1d", 0.5, 0.5, 0.5], ["In", "2h", 0.5, 0.5, 0.0952], ["In", "2h", 0.5, 0.5, 0.2976]], "relaxed_in": "r²SCAN", "starting_structure": "a calculated one from the Alexandria database", "slab": {"atoms": 40, "thickness_A": 15.3, "surface_cell": {"a": 3.82, "b": 19.15, "gamma": 90.0}}}, "ground_state": {"method": "r²SCAN", "program": "dft", "energy_above_hull_meV_per_atom": 7, "magnetic_order": "none"}, "notes_on_the_results": {"notes": ["The cut breaks 21.9 Ca–In (3.31 to 3.34 Å), 5.5 Ca–Ca (3.82 Å), 5.5 Y–In (3.26 Å), 1.4 In–In (3.65 Å) and 1.4 Y–Y (3.82 Å) bonds per nm², for the two new faces together.", "Another cut of this face gives 0.98 J/m², as the mean of its two sides."]}, "run_times": {"this_property": ["The learned potential PET-OMat, first guess at the structure, which DFT may not use (10 atoms): 8 s on 4 vCPUs (Intel Xeon).", "The learned potential PET-OMat, screening and relaxations of candidate slabs, 3 runs (at most 112 atoms): from 32 s (1 face) to 4.3 min (15 faces) on 16 vCPUs (AMD EPYC), summing to 5.4 min.", "r²SCAN relaxation in a fixed cell, 5 runs (cell with vacuum): from 11 s (10 atoms, 100 k-points, 4 steps) to 2.0 min (40 atoms, 20 k-points, 4 steps) on 16 vCPUs, summing to 5.0 min.", "r²SCAN single point, 6 runs: from 16 s (10 atoms, 900 k-points) to 2.4 min (40 atoms, 45 k-points, cell with vacuum) on 16 vCPUs, summing to 6.5 min.", "r²SCAN single point, 2 runs (10 atoms, 225 k-points, cell with vacuum): 47 to 48 s each on 4 vCPUs (Intel Xeon).", "Together these used 4.6 vCPU-hours.", "These runs were for 5 cuts of its faces together."]}}